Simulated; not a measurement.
{"formula": "ScNi2", "space_group": "Fd-3m", "property": "relaxed structure and ground state", "method": {"name": "vdW-DF2", "program": "VASP 6.6.1", "in_general": "The crystal is relaxed with density functional theory in VASP, a plane-wave PAW code, using vdW-DF2, a nonlocal van der Waals functional, with spin. DFT starts from a learned potential's guess (PET-MAD or PET-OMat) where that lies near the starting structure, and from the starting structure too where the guess goes far. A few collinear magnetic orders are tried wherever a moment survives, and the relaxation keeps the starting symmetry unless such an order lowers it. All this is at 0 K, for perfectly ordered crystals, without zero-point energy, spin–orbit coupling or a Hubbard U. VASP gives the energies, forces and stresses, and our own optimiser moves the atoms and the cell, with the stress corrected for the finite cutoff."}, "values": {"volume_Å3_per_atom": 14.61, "density_g_per_cm3": 6.15, "formation_energy_eV_per_atom": -0.553, "band_gap_eV": 0.0, "magnetic_order": "none"}, "structure": {"origin_choice": 2, "cell": {"a": 7.052}, "sites": [["Sc", "8a", 0.125, 0.125, 0.125], ["Ni", "16d", 0.5, 0.5, 0.5]], "relaxed_in": "vdW-DF2", "starting_structure": "a measured one from the Crystallography Open Database", "before_relaxation": {"space_group": "Fd-3m", "origin_choice": 2, "cell": {"a": 6.906}, "sites": [["Sc", "8a", 0.125, 0.125, 0.125], ["Ni", "16d", 0.5, 0.5, 0.5]]}}, "measured": ["Measured at an unlisted temperature: a = 6.906 Å (Izvestiya Akademii Nauk SSSR, Metally, page 203, 1984; COD 1522484). The relaxed volume is 6.5% larger."], "notes_on_the_results": {"notes": ["Relaxed ScNi₂: space group Fd-3m, 6 atoms in the primitive cell, 14.61 Å³ per atom, 6.15 g/cm³", "Neighbours: Sc has 12 Ni at 2.92 Å and 4 Sc at 3.05 Å. Ni has 6 Ni at 2.49 Å and 6 Sc at 2.92 Å [icosahedron].", "Formation energy: −0.553 eV per atom, from hcp Sc (space group P6_3/mmc) and ferromagnetic fcc Ni (space group Fm-3m).", "Magnetism: no moments. No lower state came from starting with parallel spins.", "Band gap (vdW-DF2): none, so it is a metal. The density of states at the Fermi level, averaged over about 0.1 eV, is 0.75 per eV per atom."]}, "run_times": {"this_calculation": ["VASP, vdW-DF2 single point, 5 runs (6 atoms): from 41 s (7×7×7 k-mesh, light settings) to 84 s (4×4×4 k-mesh, spin-polarised, light settings) on 16 vCPUs, summing to 5.4 min.", "The learned potential PET-OMat, finite-difference Hessian to precondition DFT's relaxation (6 atoms): 14 s on 4 vCPUs (AMD EPYC).", "VASP, vdW-DF2 relaxation (6 atoms, 6×6×6 k-mesh, 3 steps): 1.7 min on 16 vCPUs (AMD EPYC).", "VASP, vdW-DF2 single point with band energies (6 atoms, 8×8×8 k-mesh, bands at 68 k-points): 2.4 min on 16 vCPUs (AMD EPYC).", "Together these used 2.5 vCPU-hours."]}}